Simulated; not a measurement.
{"formula": "LaP7", "space_group": "P2_1/c", "property": "surface energy and band edges", "of": {"face": "(0 1 0)", "termination": "P, with P at 0.36 Å, P at 0.69 Å and La at 0.81 Å beneath it as cut"}, "method": {"name": "r²SCAN on a slab, with HSE06 for the band edges that are marked so", "program": "dft", "known_error": "In our tests on ten faces, ionisation energies were on average 0.4 eV off in HSE06 and 0.8 in r²SCAN, and up to 1.1 and 1.7 too low (MgO), and seven faces' affinities 0.3 and 0.4 eV off on average, and up to 0.9 and 1.2; the surface energy is untested."}, "notes": ["The band edges are the crystal's own, and leave out the face's states in the gap.", "The cut breaks 10.7 La–P (3.19 to 3.26 Å) and 3.6 P–P (2.21 Å) bonds per nm², for the two new faces together.", "The slab is bare and stoichiometric. A learned potential (PET-OMat) chose its cut and starting positions, from which r²SCAN relaxed it, with its middle held. A reconstruction may have been missed."], "structure": {"cell": {"a": 7.047, "b": 11.763, "c": 10.342, "beta": 129.55}, "sites": [["La", "4e", 0.1136, 0.1511, 0.2159], ["P", "4e", 0.1629, 0.0113, 0.5089], ["P", "4e", 0.2682, 0.6002, 0.6802], ["P", "4e", 0.2874, 0.7195, 0.2493], ["P", "4e", 0.2966, 0.6613, 0.0493], ["P", "4e", 0.3146, 0.0353, 0.9094], ["P", "4e", 0.3163, 0.189, 0.0286], ["P", "4e", 0.3621, 0.1136, 0.7375]], "relaxed_in": "r²SCAN", "starting_structure": "a calculated one from the Materials Project", "slab": {"atoms": 64, "thickness_A": 23.5, "surface_cell": {"a": 7.05, "b": 7.99, "gamma": 86.7}}}, "values": {"surface_energy_J_per_m2": 0.81, "ionisation_energy_eV": 4.98, "electron_affinity_eV": 3.93, "ionisation_energy_hse06_eV": 5.19, "electron_affinity_hse06_eV": 3.75, "gap_at_face_eV": 0.8, "filled_surface_states_above_valence_top_eV": 0.25, "tensile_surface_stress_averaged_over_directions_N_per_m": 0.6, "outer_atoms_move_out_from_slab_middle_A": {"P": 0.52}}, "ground_state": {"method": "r²SCAN", "program": "dft", "energy_above_hull_meV_per_atom": 0, "magnetic_order": "none"}, "notes_on_the_results": {"notes": ["Relaxing forms new P–P bonds of 2.30 Å in place of severed ones.", "The remaining notes are on the crystal's structure and ground state.", "At its size, the gap in r²SCAN is typically 20 to 40% too narrow, by our tests, and can be under half the real one."]}, "run_times": {"this_property": ["The learned potential PET-OMat, first guess at the structure, which DFT may not use (32 atoms): 9 s on 4 vCPUs (AMD EPYC).", "The learned potential PET-OMat, screening and relaxations of candidate slabs, 4 runs (at most 128 atoms): from 2.6 min (1 face) to 11 min (13 faces) on 16 vCPUs (AMD EPYC), summing to 20 min.", "r²SCAN relaxation in a fixed cell, 8 runs (cell with vacuum): from 29 s (32 atoms, 9 k-points, 7 steps) to 2.1 min (64 atoms, 12 k-points, 8 steps) on 16 vCPUs (AMD EPYC), summing to 10 min.", "r²SCAN single point, 14 runs: from 11 s (32 atoms, 60 k-points) to 48 s (96 atoms, 8 k-points, cell with vacuum) on 16 vCPUs (AMD EPYC), summing to 6.0 min.", "r²SCAN single point (32 atoms, 9 k-points, cell with vacuum): 40 s on 4 vCPUs (AMD EPYC).", "r²SCAN single point with band energies, 5 runs: from 10 s (32 atoms, 24 k-points, bands at 1 k-point) to 1.7 min (96 atoms, 8 k-points, bands at 17 k-points, cell with vacuum) on 16 vCPUs (AMD EPYC), summing to 6.6 min.", "r²SCAN single point with band energies (32 atoms, 12 k-points, bands at 1 k-point): 16 s on 4 vCPUs (AMD EPYC).", "HSE06 single point with band energies (32 atoms, 24 k-points, bands at 3 k-points): 39 s on 32 vCPUs (AMD EPYC).", "HSE06 single point, 2 runs (64 atoms, 6 k-points, cell with vacuum): 67 to 70 min each on 32 vCPUs (AMD EPYC).", "HSE06 single point, 2 runs (cell with vacuum): 13 min (32 atoms, 9 k-points) and 54 min (64 atoms, 6 k-points) on 16 vCPUs (AMD EPYC).", "Together these used 103 vCPU-hours.", "These runs were for 4 cuts of its faces together."]}}